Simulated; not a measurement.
{"material": "amorphous Y₀.₇Al₀.₃O₁.₅ on GaN", "family": "amorphous insulators on GaN and silicon carbide", "design": {"channel": "GaN", "host": "Y", "guest": "Al", "share": 0.3, "nitrogen": 0}, "what": "one periodic stack of amorphous Y₀.₇Al₀.₃O₁.₅ and GaN(0001), with two interfaces", "formula": "Al13Ga120Y31H18N120O75", "method": "Quenched from the melt with the learned potential PET-MAD, and partly relaxed in r²SCAN with the channel's inner planes held. The barriers use this stack's line-up, HSE06 edges for the channel, and dielectric-dependent PBE0 edges for the vibrating glass. The channel is two mirrored halves, whose backs are capped with hydrogen and face each other across a gap.", "check_against_measurements": {"summary": "Barriers for holes were compared with 18 photoemission values from three groups, mostly of simple oxides on GaN. A change of insulator within one group's values was 0.63 eV off, against 1.03 eV for predicting no change, but among the metal oxides alone it was hardly better than predicting no change. Barriers for electrons failed the same check (1.6 eV off, no better than no change), and oxynitrides, the interface's own dipole and the other properties are unchecked.", "properties": {"barrier for holes": {"bar": "missed, with an error in a change of 0.63 eV, where 0.5 was allowed and predicting no change gives 1.03", "least_change_taken_as_resolved": "0.65 eV"}}, "failed": {"barrier for electrons": "an error in a change of 1.63 eV, against a bar of 0.50 and 1.60 for predicting no change"}}, "known_limit": "Against 12 measured cases on GaN and SiC, ten of this method's conduction edges were within about 0.8 eV, as often high as low. MgO's was about 3 eV too low, and that of an oxide of Al and Ti 1.5 eV too high. So a change in the barrier for electrons between insulators was no better than predicting none.", "caveats": ["By our own rule, a cell is partly crystallised if its cations' strongest Bragg peak is over half a perfect crystal's. Glassy ones have 0.15 to 0.4 of it, and some lie between.", "The hybrid's gaps of these glasses can miss those of real films by about 2 eV either way. Silica's is 9.9 eV against a measured 8.9 (Afanas'ev and Stesmans, 2000), and MgO's barriers on GaN are 2.3 eV for holes and 0.1 for electrons, against a measured 1.2 and 2.8 (Supardan and colleagues, 2019)."], "quench_ps": 13.8, "partly_crystallised": false, "strongest_bragg_peak_of_the_cations": 0.196, "barriers_ev": {"electrons": 1.403, "holes": 1.32}, "r2scan_gap_at_one_k_point_ev": 2.391, "largest_force_left_ev_angstrom": 0.1, "structure_from_learned_potential": {"lattice_angstrom": [[9.567, 5.524, 0.0], [-9.567, 5.524, 0.0], [0.0, 0.0, 46.121]], "sites_fractional": [["Ga", 0.0068, 0.5083, 0.609], ["Ga", 0.1675, 0.8344, 0.6066], ["Ga", 0.9997, 0.9991, 0.6105], ["Ga", 0.1623, 0.3311, 0.6112], ["Ga", 0.3413, 0.6672, 0.6084], ["Ga", 0.3317, 0.1648, 0.6091], ["Ga", 0.4995, 0.4927, 0.6073], ["Ga", 0.6714, 0.8264, 0.603], ["Ga", 0.4939, 0.9959, 0.6084], ["Ga", 0.6683, 0.3312, 0.6067], ["Ga", 0.836, 0.6646, 0.6117], ["Ga", 0.8266, 0.1566, 0.6062], ["N", 0.1743, 0.6688, 0.594], ["N", 0.3326, 0.0015, 0.5934], ["N", 0.1649, 0.168, 0.5958], ["N", 0.3308, 0.4939, 0.5956], ["N", 0.5042, 0.8329, 0.5935], ["N", 0.4996, 0.3282, 0.5941], ["N", 0.6681, 0.6555, 0.5933], ["N", 0.8378, 0.998, 0.5931], ["N", 0.6627, 0.1617, 0.5935], ["N", 0.8373, 0.5016, 0.5955], ["N", 0.996, 0.8311, 0.5954], ["N", 0.9968, 0.3322, 0.5965], ["Ga", 0.1679, 0.6671, 0.5519], ["Ga", 0.3336, 0.0008, 0.5518], ["Ga", 0.1663, 0.167, 0.553], ["Ga", 0.3325, 0.4988, 0.5526], ["Ga", 0.4997, 0.8335, 0.5516], ["Ga", 0.4995, 0.3321, 0.5519], ["Ga", 0.6674, 0.6639, 0.5515], ["Ga", 0.8352, 0.0004, 0.5512], ["Ga", 0.6656, 0.1656, 0.5517], ["Ga", 0.8343, 0.5013, 0.5526], ["Ga", 0.9984, 0.8329, 0.5527], ["Ga", 0.0003, 0.3338, 0.5529], ["N", 0.0, 0.5, 0.5382], ["N", 0.1667, 0.8333, 0.5382], ["N", 0.0, 0.0, 0.5382], ["N", 0.1667, 0.3333, 0.5382], ["N", 0.3333, 0.6667, 0.5382], ["N", 0.3333, 0.1667, 0.5382], ["N", 0.5, 0.5, 0.5382], ["N", 0.6667, 0.8333, 0.5382], ["N", 0.5, 0.0, 0.5382], ["N", 0.6667, 0.3333, 0.5382], ["N", 0.8333, 0.6667, 0.5382], ["N", 0.8333, 0.1667, 0.5382], ["Ga", 0.0, 0.5, 0.4957], ["Ga", 0.1667, 0.8333, 0.4957], ["Ga", 0.0, 0.0, 0.4957], ["Ga", 0.1667, 0.3333, 0.4957], ["Ga", 0.3333, 0.6667, 0.4957], ["Ga", 0.3333, 0.1667, 0.4957], ["Ga", 0.5, 0.5, 0.4957], ["Ga", 0.6667, 0.8333, 0.4957], ["Ga", 0.5, 0.0, 0.4957], ["Ga", 0.6667, 0.3333, 0.4957], ["Ga", 0.8333, 0.6667, 0.4957], ["Ga", 0.8333, 0.1667, 0.4957], ["N", 0.1667, 0.6667, 0.4818], ["N", 0.3333, 1.0, 0.4818], ["N", 0.1667, 0.1667, 0.4818], ["N", 0.3333, 0.5, 0.4818], ["N", 0.5, 0.8333, 0.4818], ["N", 0.5, 0.3333, 0.4818], ["N", 0.6667, 0.6667, 0.4818], ["N", 0.8333, 1.0, 0.4818], ["N", 0.6667, 0.1667, 0.4818], ["N", 0.8333, 0.5, 0.4818], ["N", 0.0, 0.8333, 0.4818], ["N", 1.0, 0.3333, 0.4818], ["Ga", 0.1667, 0.6667, 0.4394], ["Ga", 0.3333, 1.0, 0.4394], ["Ga", 0.1667, 0.1667, 0.4394], ["Ga", 0.3333, 0.5, 0.4394], ["Ga", 0.5, 0.8333, 0.4394], ["Ga", 0.5, 0.3333, 0.4394], ["Ga", 0.6667, 0.6667, 0.4394], ["Ga", 0.8333, 1.0, 0.4394], ["Ga", 0.6667, 0.1667, 0.4394], ["Ga", 0.8333, 0.5, 0.4394], ["Ga", 0.0, 0.8333, 0.4394], ["Ga", 1.0, 0.3333, 0.4394], ["N", 0.0, 0.5, 0.4255], ["N", 0.1667, 0.8333, 0.4255], ["N", 0.0, 0.0, 0.4255], ["N", 0.1667, 0.3333, 0.4255], ["N", 0.3333, 0.6667, 0.4255], ["N", 0.3333, 0.1667, 0.4255], ["N", 0.5, 0.5, 0.4255], ["N", 0.6667, 0.8333, 0.4255], ["N", 0.5, 0.0, 0.4255], ["N", 0.6667, 0.3333, 0.4255], ["N", 0.8333, 0.6667, 0.4255], ["N", 0.8333, 0.1667, 0.4255], ["Ga", 0.0, 0.5, 0.3831], ["Ga", 0.1667, 0.8333, 0.3831], ["Ga", 0.0, 0.0, 0.3831], ["Ga", 0.1667, 0.3333, 0.3831], ["Ga", 0.3333, 0.6667, 0.3831], ["Ga", 0.3333, 0.1667, 0.3831], ["Ga", 0.5, 0.5, 0.3831], ["Ga", 0.6667, 0.8333, 0.3831], ["Ga", 0.5, 0.0, 0.3831], ["Ga", 0.6667, 0.3333, 0.3831], ["Ga", 0.8333, 0.6667, 0.3831], ["Ga", 0.8333, 0.1667, 0.3831], ["N", 0.1667, 0.6667, 0.3692], ["N", 0.3333, 1.0, 0.3692], ["N", 0.1667, 0.1667, 0.3692], ["N", 0.3333, 0.5, 0.3692], ["N", 0.5, 0.8333, 0.3692], ["N", 0.5, 0.3333, 0.3692], ["N", 0.6667, 0.6667, 0.3692], ["N", 0.8333, 1.0, 0.3692], ["N", 0.6667, 0.1667, 0.3692], ["N", 0.8333, 0.5, 0.3692], ["N", 0.0, 0.8333, 0.3692], ["N", 1.0, 0.3333, 0.3692], ["H", 0.3333, 1.0, 0.3471], ["H", 0.1667, 0.1667, 0.3471], ["H", 0.3333, 0.5, 0.3471], ["H", 0.5, 0.8333, 0.3471], ["H", 0.6667, 0.6667, 0.3471], ["H", 0.6667, 0.1667, 0.3471], ["H", 0.8333, 0.5, 0.3471], ["H", 0.0, 0.8333, 0.3471], ["H", 1.0, 0.3333, 0.3471], ["Ga", 0.9964, 0.5014, 0.9998], ["Ga", 0.1717, 0.8329, 0.0002], ["Ga", 0.0008, 0.9907, 0.0015], ["Ga", 0.1663, 0.3381, 0.0007], ["Ga", 0.3281, 0.66, 0.9974], ["Ga", 0.3317, 0.1778, 0.9979], ["Ga", 0.5098, 0.5033, 0.9989], ["Ga", 0.6668, 0.8315, 0.0072], ["Ga", 0.5057, 0.0076, 0.9984], ["Ga", 0.6703, 0.3378, 0.9993], ["Ga", 0.8405, 0.6673, 0.0002], ["Ga", 0.8415, 0.1682, 0.9989], ["N", 0.1696, 0.6659, 0.0141], ["N", 0.3371, 0.0078, 0.012], ["N", 0.1614, 0.1671, 0.0134], ["N", 0.3388, 0.5015, 0.0129], ["N", 0.4971, 0.8317, 0.0117], ["N", 0.5011, 0.3352, 0.0141], ["N", 0.6733, 0.6686, 0.0147], ["N", 0.8354, 0.9973, 0.0145], ["N", 0.6737, 0.1692, 0.0129], ["N", 0.8332, 0.5008, 0.0149], ["N", 0.0054, 0.8305, 0.0156], ["N", 0.0006, 0.3354, 0.0144], ["Ga", 0.1667, 0.6662, 0.056], ["Ga", 0.3337, 0.0018, 0.0552], ["Ga", 0.1669, 0.1672, 0.056], ["Ga", 0.3344, 0.5005, 0.0556], ["Ga", 0.4972, 0.8329, 0.0562], ["Ga", 0.5001, 0.3332, 0.0559], ["Ga", 0.6676, 0.6648, 0.0572], ["Ga", 0.8353, 0.0016, 0.0572], ["Ga", 0.668, 0.1678, 0.0555], ["Ga", 0.8333, 0.4997, 0.0565], ["Ga", 0.0007, 0.8324, 0.0569], ["Ga", 0.0, 0.3339, 0.0563], ["N", 0.0, 0.5, 0.0702], ["N", 0.1667, 0.8333, 0.0702], ["N", 0.0, 0.0, 0.0702], ["N", 0.1667, 0.3333, 0.0702], ["N", 0.3333, 0.6667, 0.0702], ["N", 0.3333, 0.1667, 0.0702], ["N", 0.5, 0.5, 0.0702], ["N", 0.6667, 0.8333, 0.0702], ["N", 0.5, 0.0, 0.0702], ["N", 0.6667, 0.3333, 0.0702], ["N", 0.8333, 0.6667, 0.0702], ["N", 0.8333, 0.1667, 0.0702], ["Ga", 0.0, 0.5, 0.1126], ["Ga", 0.1667, 0.8333, 0.1126], ["Ga", 0.0, 0.0, 0.1126], ["Ga", 0.1667, 0.3333, 0.1126], ["Ga", 0.3333, 0.6667, 0.1126], ["Ga", 0.3333, 0.1667, 0.1126], ["Ga", 0.5, 0.5, 0.1126], ["Ga", 0.6667, 0.8333, 0.1126], ["Ga", 0.5, 0.0, 0.1126], ["Ga", 0.6667, 0.3333, 0.1126], ["Ga", 0.8333, 0.6667, 0.1126], ["Ga", 0.8333, 0.1667, 0.1126], ["N", 0.1667, 0.6667, 0.1265], ["N", 0.3333, 1.0, 0.1265], ["N", 0.1667, 0.1667, 0.1265], ["N", 0.3333, 0.5, 0.1265], ["N", 0.5, 0.8333, 0.1265], ["N", 0.5, 0.3333, 0.1265], ["N", 0.6667, 0.6667, 0.1265], ["N", 0.8333, 1.0, 0.1265], ["N", 0.6667, 0.1667, 0.1265], ["N", 0.8333, 0.5, 0.1265], ["N", 0.0, 0.8333, 0.1265], ["N", 1.0, 0.3333, 0.1265], ["Ga", 0.1667, 0.6667, 0.1689], ["Ga", 0.3333, 1.0, 0.1689], ["Ga", 0.1667, 0.1667, 0.1689], ["Ga", 0.3333, 0.5, 0.1689], ["Ga", 0.5, 0.8333, 0.1689], ["Ga", 0.5, 0.3333, 0.1689], ["Ga", 0.6667, 0.6667, 0.1689], ["Ga", 0.8333, 1.0, 0.1689], ["Ga", 0.6667, 0.1667, 0.1689], ["Ga", 0.8333, 0.5, 0.1689], ["Ga", 0.0, 0.8333, 0.1689], ["Ga", 1.0, 0.3333, 0.1689], ["N", 0.0, 0.5, 0.1828], ["N", 0.1667, 0.8333, 0.1828], ["N", 0.0, 0.0, 0.1828], ["N", 0.1667, 0.3333, 0.1828], ["N", 0.3333, 0.6667, 0.1828], ["N", 0.3333, 0.1667, 0.1828], ["N", 0.5, 0.5, 0.1828], ["N", 0.6667, 0.8333, 0.1828], ["N", 0.5, 0.0, 0.1828], ["N", 0.6667, 0.3333, 0.1828], ["N", 0.8333, 0.6667, 0.1828], ["N", 0.8333, 0.1667, 0.1828], ["Ga", 0.0, 0.5, 0.2252], ["Ga", 0.1667, 0.8333, 0.2252], ["Ga", 0.0, 0.0, 0.2252], ["Ga", 0.1667, 0.3333, 0.2252], ["Ga", 0.3333, 0.6667, 0.2252], ["Ga", 0.3333, 0.1667, 0.2252], ["Ga", 0.5, 0.5, 0.2252], ["Ga", 0.6667, 0.8333, 0.2252], ["Ga", 0.5, 0.0, 0.2252], ["Ga", 0.6667, 0.3333, 0.2252], ["Ga", 0.8333, 0.6667, 0.2252], ["Ga", 0.8333, 0.1667, 0.2252], ["N", 0.1667, 0.6667, 0.2391], ["N", 0.3333, 1.0, 0.2391], ["N", 0.1667, 0.1667, 0.2391], ["N", 0.3333, 0.5, 0.2391], ["N", 0.5, 0.8333, 0.2391], ["N", 0.5, 0.3333, 0.2391], ["N", 0.6667, 0.6667, 0.2391], ["N", 0.8333, 1.0, 0.2391], ["N", 0.6667, 0.1667, 0.2391], ["N", 0.8333, 0.5, 0.2391], ["N", 0.0, 0.8333, 0.2391], ["N", 1.0, 0.3333, 0.2391], ["H", 0.3333, 1.0, 0.2612], ["H", 0.1667, 0.1667, 0.2612], ["H", 0.3333, 0.5, 0.2612], ["H", 0.5, 0.8333, 0.2612], ["H", 0.6667, 0.6667, 0.2612], ["H", 0.6667, 0.1667, 0.2612], ["H", 0.8333, 0.5, 0.2612], ["H", 0.0, 0.8333, 0.2612], ["H", 1.0, 0.3333, 0.2612], ["O", 0.2945, 0.6337, 0.9567], ["O", 0.9032, 0.0577, 0.9049], ["O", 0.6367, 0.1626, 0.694], ["Y", 0.5639, 0.4916, 0.7367], ["Al", 0.5885, 0.0981, 0.7754], ["Y", 0.2628, 0.9743, 0.8726], ["O", 0.7096, 0.5137, 0.7802], ["O", 0.903, 0.477, 0.7346], ["Y", 0.1874, 0.2329, 0.7479], ["O", 0.7734, 0.005, 0.7028], ["O", 0.4931, 0.0783, 0.859], ["O", 0.3122, 0.9609, 0.818], ["Al", 0.3822, 0.5085, 0.7824], ["Al", 0.4615, 0.9615, 0.8309], ["O", 0.6693, 0.1954, 0.9087], ["O", 0.0986, 0.5959, 0.8428], ["O", 0.6736, 0.3155, 0.6465], ["Y", 0.8153, 0.2278, 0.7287], ["Y", 0.346, 0.8405, 0.9318], ["O", 0.3227, 0.2273, 0.9595], ["O", 0.9861, 0.5247, 0.7883], ["O", 0.0198, 0.9624, 0.962], ["O", 0.7259, 0.7198, 0.9075], ["O", 0.7993, 0.4954, 0.8886], ["Y", 0.609, 0.9048, 0.6666], ["O", 0.907, 0.3142, 0.6837], ["O", 0.0153, 0.8044, 0.9066], ["Al", 0.1245, 0.4925, 0.9447], ["Al", 0.5023, 0.0213, 0.7133], ["Al", 0.749, 0.2322, 0.6639], ["O", 0.3729, 0.3553, 0.7095], ["O", 0.5143, 0.4911, 0.6483], ["O", 0.4008, 0.3613, 0.7723], ["Y", 0.7133, 0.5365, 0.9294], ["O", 0.1596, 0.3596, 0.9593], ["O", 0.2039, 0.2684, 0.9022], ["Y", 0.6867, 0.2881, 0.8677], ["Y", 0.878, 0.6203, 0.7009], ["Al", 0.0686, 0.44, 0.6702], ["O", 0.4542, 0.8499, 0.7032], ["O", 0.6589, 0.3576, 0.9608], ["O", 0.2011, 0.4037, 0.8478], ["Y", 0.1406, 0.7549, 0.8078], ["Y", 0.1341, 0.5463, 0.746], ["Al", 0.5881, 0.7396, 0.8962], ["O", 0.2406, 0.7515, 0.7637], ["O", 0.3656, 0.053, 0.7054], ["O", 0.0294, 0.2765, 0.7316], ["O", 0.8681, 0.6817, 0.9608], ["O", 0.6084, 0.0263, 0.7432], ["O", 0.6914, 0.803, 0.6417], ["O", 0.4337, 0.5732, 0.8906], ["O", 0.4692, 0.965, 0.6476], ["Y", 0.0182, 0.6104, 0.8872], ["Y", 0.3609, 0.504, 0.6794], ["O", 0.4999, 0.3654, 0.9065], ["O", 0.8721, 0.1378, 0.9613], ["Y", 0.0185, 0.2392, 0.8754], ["O", 0.0567, 0.8389, 0.7762], ["O", 0.4911, 0.5721, 0.8131], ["O", 0.2015, 0.4441, 0.7797], ["O", 0.1654, 0.8442, 0.6457], ["Y", 0.1719, 0.9948, 0.6753], ["Y", 0.0649, 0.1459, 0.9396], ["O", 0.7771, 0.6998, 0.7316], ["Y", 0.3833, 0.1918, 0.804], ["Y", 0.6292, 0.8254, 0.7336], ["Y", 0.9767, 0.1301, 0.6847], ["Al", 0.6599, 0.6526, 0.6606], ["O", 0.5444, 0.5457, 0.9603], ["O", 0.5189, 0.017, 0.9585], ["O", 0.3213, 0.0156, 0.9159], ["O", 0.9695, 0.0685, 0.8442], ["O", 0.1035, 0.07, 0.7139], ["Y", 0.219, 0.9169, 0.7447], ["Y", 0.3668, 0.4335, 0.9341], ["Y", 0.2615, 0.76, 0.6727], ["O", 0.0595, 0.8803, 0.8433], ["O", 0.6664, 0.4412, 0.7035], ["O", 0.413, 0.7831, 0.8322], ["Y", 0.7108, 0.0486, 0.9278], ["O", 0.1589, 0.1166, 0.7916], ["O", 0.0425, 0.5498, 0.6485], ["O", 0.6671, 0.8345, 0.864], ["O", 0.433, 0.0984, 0.7671], ["O", 0.1107, 0.4863, 0.9064], ["O", 0.1106, 0.7848, 0.7053], ["O", 0.882, 0.3013, 0.8517], ["O", 0.7626, 0.7056, 0.8222], ["Y", 0.0394, 0.4038, 0.8184], ["O", 0.2635, 0.1577, 0.8463], ["O", 0.1671, 0.8175, 0.9604], ["O", 0.4679, 0.6207, 0.7527], ["O", 0.5786, 0.6753, 0.692], ["O", 0.5572, 0.3738, 0.8343], ["Al", 0.6324, 0.5327, 0.8152], ["O", 0.8166, 0.6525, 0.6538], ["Y", 0.8444, 0.7649, 0.7764], ["Y", 0.377, 0.3634, 0.8676], ["Al", 0.8259, 0.451, 0.7702], ["Y", 0.4915, 0.1946, 0.9347], ["O", 0.1463, 0.3476, 0.6538], ["Al", 0.0211, 0.8183, 0.945], ["Y", 0.6255, 0.8187, 0.8185], ["O", 0.602, 0.0207, 0.8069], ["O", 0.7854, 0.1148, 0.6458], ["O", 0.9864, 0.4925, 0.9608], ["O", 0.3687, 0.6691, 0.6483], ["O", 0.7324, 0.8748, 0.7755], ["O", 0.0118, 0.018, 0.6506], ["Al", 0.0995, 0.0479, 0.8276], ["Y", 0.5005, 0.2725, 0.6794], ["O", 0.1898, 0.5453, 0.6974], ["Y", 0.2963, 0.6254, 0.8647], ["Y", 0.8788, 0.8649, 0.8749], ["O", 0.3287, 0.1707, 0.6489], ["O", 0.7383, 0.268, 0.7718], ["O", 0.2541, 0.7743, 0.8873], ["O", 0.5398, 0.8399, 0.9171]]}, "structure_after_r2scan": {"lattice_angstrom": [[9.567, 5.524, 0.0], [-9.567, 5.524, 0.0], [0.0, 0.0, 46.121]], "sites_fractional": [["Ga", 0.005, 0.5085, 0.609], ["Ga", 0.166, 0.8346, 0.6071], ["Ga", 0.9982, 0.9995, 0.6108], ["Ga", 0.1607, 0.3316, 0.6114], ["Ga", 0.3394, 0.6677, 0.6088], ["Ga", 0.3301, 0.1647, 0.6093], ["Ga", 0.4974, 0.4927, 0.6076], ["Ga", 0.6696, 0.8264, 0.6033], ["Ga", 0.4924, 0.9962, 0.6084], ["Ga", 0.6666, 0.3312, 0.6068], ["Ga", 0.834, 0.6644, 0.6119], ["Ga", 0.8251, 0.1574, 0.6065], ["N", 0.1728, 0.6695, 0.5942], ["N", 0.3308, 0.0015, 0.5936], ["N", 0.1636, 0.1684, 0.596], ["N", 0.3294, 0.4945, 0.5958], ["N", 0.5028, 0.8329, 0.5936], ["N", 0.4981, 0.3285, 0.5943], ["N", 0.6666, 0.6556, 0.5935], ["N", 0.836, 0.9983, 0.5934], ["N", 0.6615, 0.1621, 0.5935], ["N", 0.8355, 0.5017, 0.5955], ["N", 0.9946, 0.8314, 0.5957], ["N", 0.9956, 0.3324, 0.5964], ["Ga", 0.168, 0.6674, 0.5521], ["Ga", 0.3333, 0.0007, 0.5519], ["Ga", 0.1661, 0.1671, 0.5532], ["Ga", 0.3323, 0.4989, 0.5527], ["Ga", 0.4995, 0.8335, 0.5517], ["Ga", 0.4992, 0.3321, 0.5521], ["Ga", 0.6673, 0.6639, 0.5516], ["Ga", 0.8351, 0.0005, 0.5515], ["Ga", 0.6653, 0.1656, 0.5517], ["Ga", 0.8341, 0.5014, 0.5527], ["Ga", 0.9982, 0.8329, 0.5529], ["Ga", 0.0002, 0.3338, 0.5529], ["N", 0.0, 0.5, 0.5382], ["N", 0.1667, 0.8333, 0.5382], ["N", 0.0, 0.0, 0.5382], ["N", 0.1667, 0.3333, 0.5382], ["N", 0.3333, 0.6667, 0.5382], ["N", 0.3333, 0.1667, 0.5382], ["N", 0.5, 0.5, 0.5382], ["N", 0.6667, 0.8333, 0.5382], ["N", 0.5, 0.0, 0.5382], ["N", 0.6667, 0.3333, 0.5382], ["N", 0.8333, 0.6667, 0.5382], ["N", 0.8333, 0.1667, 0.5382], ["Ga", 0.0, 0.5, 0.4957], ["Ga", 0.1667, 0.8333, 0.4957], ["Ga", 0.0, 0.0, 0.4957], ["Ga", 0.1667, 0.3333, 0.4957], ["Ga", 0.3333, 0.6667, 0.4957], ["Ga", 0.3333, 0.1667, 0.4957], ["Ga", 0.5, 0.5, 0.4957], ["Ga", 0.6667, 0.8333, 0.4957], ["Ga", 0.5, 0.0, 0.4957], ["Ga", 0.6667, 0.3333, 0.4957], ["Ga", 0.8333, 0.6667, 0.4957], ["Ga", 0.8333, 0.1667, 0.4957], ["N", 0.1667, 0.6667, 0.4818], ["N", 0.3333, 1.0, 0.4818], ["N", 0.1667, 0.1667, 0.4818], ["N", 0.3333, 0.5, 0.4818], ["N", 0.5, 0.8333, 0.4818], ["N", 0.5, 0.3333, 0.4818], ["N", 0.6667, 0.6667, 0.4818], ["N", 0.8333, 1.0, 0.4818], ["N", 0.6667, 0.1667, 0.4818], ["N", 0.8333, 0.5, 0.4818], ["N", 0.0, 0.8333, 0.4818], ["N", 1.0, 0.3333, 0.4818], ["Ga", 0.1667, 0.6667, 0.4394], ["Ga", 0.3333, 1.0, 0.4394], ["Ga", 0.1667, 0.1667, 0.4394], ["Ga", 0.3333, 0.5, 0.4394], ["Ga", 0.5, 0.8333, 0.4394], ["Ga", 0.5, 0.3333, 0.4394], ["Ga", 0.6667, 0.6667, 0.4394], ["Ga", 0.8333, 1.0, 0.4394], ["Ga", 0.6667, 0.1667, 0.4394], ["Ga", 0.8333, 0.5, 0.4394], ["Ga", 0.0, 0.8333, 0.4394], ["Ga", 1.0, 0.3333, 0.4394], ["N", 0.0, 0.5, 0.4255], ["N", 0.1667, 0.8333, 0.4255], ["N", 0.0, 0.0, 0.4255], ["N", 0.1667, 0.3333, 0.4255], ["N", 0.3333, 0.6667, 0.4255], ["N", 0.3333, 0.1667, 0.4255], ["N", 0.5, 0.5, 0.4255], ["N", 0.6667, 0.8333, 0.4255], ["N", 0.5, 0.0, 0.4255], ["N", 0.6667, 0.3333, 0.4255], ["N", 0.8333, 0.6667, 0.4255], ["N", 0.8333, 0.1667, 0.4255], ["Ga", 0.0, 0.5, 0.3831], ["Ga", 0.1667, 0.8333, 0.3831], ["Ga", 0.0, 0.0, 0.3831], ["Ga", 0.1667, 0.3333, 0.3831], ["Ga", 0.3333, 0.6667, 0.3831], ["Ga", 0.3333, 0.1667, 0.3831], ["Ga", 0.5, 0.5, 0.3831], ["Ga", 0.6667, 0.8333, 0.3831], ["Ga", 0.5, 0.0, 0.3831], ["Ga", 0.6667, 0.3333, 0.3831], ["Ga", 0.8333, 0.6667, 0.3831], ["Ga", 0.8333, 0.1667, 0.3831], ["N", 0.1667, 0.6667, 0.3692], ["N", 0.3333, 1.0, 0.3692], ["N", 0.1667, 0.1667, 0.3692], ["N", 0.3333, 0.5, 0.3692], ["N", 0.5, 0.8333, 0.3692], ["N", 0.5, 0.3333, 0.3692], ["N", 0.6667, 0.6667, 0.3692], ["N", 0.8333, 1.0, 0.3692], ["N", 0.6667, 0.1667, 0.3692], ["N", 0.8333, 0.5, 0.3692], ["N", 0.0, 0.8333, 0.3692], ["N", 1.0, 0.3333, 0.3692], ["H", 0.3333, 1.0, 0.3471], ["H", 0.1667, 0.1667, 0.3471], ["H", 0.3333, 0.5, 0.3471], ["H", 0.5, 0.8333, 0.3471], ["H", 0.6667, 0.6667, 0.3471], ["H", 0.6667, 0.1667, 0.3471], ["H", 0.8333, 0.5, 0.3471], ["H", 0.0, 0.8333, 0.3471], ["H", 1.0, 0.3333, 0.3471], ["Ga", 0.9954, 0.5015, 0.0001], ["Ga", 0.1695, 0.8327, 0.9997], ["Ga", 0.001, 0.9929, 0.0009], ["Ga", 0.1657, 0.3391, 0.0003], ["Ga", 0.3291, 0.6628, 0.9986], ["Ga", 0.3309, 0.1787, 0.9981], ["Ga", 0.5082, 0.5036, 0.9986], ["Ga", 0.6669, 0.8326, 0.0069], ["Ga", 0.5039, 0.0077, 0.9982], ["Ga", 0.6691, 0.3389, 0.999], ["Ga", 0.8394, 0.6683, 0.9996], ["Ga", 0.8388, 0.1684, 0.9989], ["N", 0.1682, 0.667, 0.0144], ["N", 0.3354, 0.0077, 0.0119], ["N", 0.1611, 0.1686, 0.0134], ["N", 0.3379, 0.5018, 0.013], ["N", 0.4979, 0.834, 0.0122], ["N", 0.5007, 0.3362, 0.0142], ["N", 0.6724, 0.669, 0.0144], ["N", 0.8356, 0.9986, 0.0143], ["N", 0.6717, 0.1699, 0.0128], ["N", 0.8325, 0.5022, 0.0147], ["N", 0.0042, 0.8319, 0.0151], ["N", 0.9997, 0.3353, 0.0143], ["Ga", 0.1663, 0.6665, 0.0561], ["Ga", 0.3333, 0.0016, 0.055], ["Ga", 0.1666, 0.1675, 0.0559], ["Ga", 0.3342, 0.5002, 0.0556], ["Ga", 0.4974, 0.8334, 0.0563], ["Ga", 0.5001, 0.3334, 0.0558], ["Ga", 0.6675, 0.6648, 0.0569], ["Ga", 0.8354, 0.0017, 0.0569], ["Ga", 0.6677, 0.1678, 0.0553], ["Ga", 0.8332, 0.4999, 0.0563], ["Ga", 0.0006, 0.8325, 0.0566], ["Ga", 0.0, 0.3339, 0.0562], ["N", 0.0, 0.5, 0.0702], ["N", 0.1667, 0.8333, 0.0702], ["N", 0.0, 0.0, 0.0702], ["N", 0.1667, 0.3333, 0.0702], ["N", 0.3333, 0.6667, 0.0702], ["N", 0.3333, 0.1667, 0.0702], ["N", 0.5, 0.5, 0.0702], ["N", 0.6667, 0.8333, 0.0702], ["N", 0.5, 0.0, 0.0702], ["N", 0.6667, 0.3333, 0.0702], ["N", 0.8333, 0.6667, 0.0702], ["N", 0.8333, 0.1667, 0.0702], ["Ga", 0.0, 0.5, 0.1126], ["Ga", 0.1667, 0.8333, 0.1126], ["Ga", 0.0, 0.0, 0.1126], ["Ga", 0.1667, 0.3333, 0.1126], ["Ga", 0.3333, 0.6667, 0.1126], ["Ga", 0.3333, 0.1667, 0.1126], ["Ga", 0.5, 0.5, 0.1126], ["Ga", 0.6667, 0.8333, 0.1126], ["Ga", 0.5, 0.0, 0.1126], ["Ga", 0.6667, 0.3333, 0.1126], ["Ga", 0.8333, 0.6667, 0.1126], ["Ga", 0.8333, 0.1667, 0.1126], ["N", 0.1667, 0.6667, 0.1265], ["N", 0.3333, 1.0, 0.1265], ["N", 0.1667, 0.1667, 0.1265], ["N", 0.3333, 0.5, 0.1265], ["N", 0.5, 0.8333, 0.1265], ["N", 0.5, 0.3333, 0.1265], ["N", 0.6667, 0.6667, 0.1265], ["N", 0.8333, 1.0, 0.1265], ["N", 0.6667, 0.1667, 0.1265], ["N", 0.8333, 0.5, 0.1265], ["N", 0.0, 0.8333, 0.1265], ["N", 1.0, 0.3333, 0.1265], ["Ga", 0.1667, 0.6667, 0.1689], ["Ga", 0.3333, 1.0, 0.1689], ["Ga", 0.1667, 0.1667, 0.1689], ["Ga", 0.3333, 0.5, 0.1689], ["Ga", 0.5, 0.8333, 0.1689], ["Ga", 0.5, 0.3333, 0.1689], ["Ga", 0.6667, 0.6667, 0.1689], ["Ga", 0.8333, 1.0, 0.1689], ["Ga", 0.6667, 0.1667, 0.1689], ["Ga", 0.8333, 0.5, 0.1689], ["Ga", 0.0, 0.8333, 0.1689], ["Ga", 1.0, 0.3333, 0.1689], ["N", 0.0, 0.5, 0.1828], ["N", 0.1667, 0.8333, 0.1828], ["N", 0.0, 0.0, 0.1828], ["N", 0.1667, 0.3333, 0.1828], ["N", 0.3333, 0.6667, 0.1828], ["N", 0.3333, 0.1667, 0.1828], ["N", 0.5, 0.5, 0.1828], ["N", 0.6667, 0.8333, 0.1828], ["N", 0.5, 0.0, 0.1828], ["N", 0.6667, 0.3333, 0.1828], ["N", 0.8333, 0.6667, 0.1828], ["N", 0.8333, 0.1667, 0.1828], ["Ga", 0.0, 0.5, 0.2252], ["Ga", 0.1667, 0.8333, 0.2252], ["Ga", 0.0, 0.0, 0.2252], ["Ga", 0.1667, 0.3333, 0.2252], ["Ga", 0.3333, 0.6667, 0.2252], ["Ga", 0.3333, 0.1667, 0.2252], ["Ga", 0.5, 0.5, 0.2252], ["Ga", 0.6667, 0.8333, 0.2252], ["Ga", 0.5, 0.0, 0.2252], ["Ga", 0.6667, 0.3333, 0.2252], ["Ga", 0.8333, 0.6667, 0.2252], ["Ga", 0.8333, 0.1667, 0.2252], ["N", 0.1667, 0.6667, 0.2391], ["N", 0.3333, 1.0, 0.2391], ["N", 0.1667, 0.1667, 0.2391], ["N", 0.3333, 0.5, 0.2391], ["N", 0.5, 0.8333, 0.2391], ["N", 0.5, 0.3333, 0.2391], ["N", 0.6667, 0.6667, 0.2391], ["N", 0.8333, 1.0, 0.2391], ["N", 0.6667, 0.1667, 0.2391], ["N", 0.8333, 0.5, 0.2391], ["N", 0.0, 0.8333, 0.2391], ["N", 1.0, 0.3333, 0.2391], ["H", 0.3333, 1.0, 0.2612], ["H", 0.1667, 0.1667, 0.2612], ["H", 0.3333, 0.5, 0.2612], ["H", 0.5, 0.8333, 0.2612], ["H", 0.6667, 0.6667, 0.2612], ["H", 0.6667, 0.1667, 0.2612], ["H", 0.8333, 0.5, 0.2612], ["H", 0.0, 0.8333, 0.2612], ["H", 1.0, 0.3333, 0.2612], ["O", 0.2977, 0.6427, 0.9586], ["O", 0.892, 0.0643, 0.9036], ["O", 0.6327, 0.165, 0.6943], ["Y", 0.559, 0.4965, 0.7364], ["Al", 0.5856, 0.1068, 0.7754], ["Y", 0.2545, 0.9806, 0.8736], ["O", 0.7031, 0.5154, 0.7809], ["O", 0.8981, 0.482, 0.735], ["Y", 0.1854, 0.2383, 0.747], ["O", 0.7713, 0.0095, 0.7034], ["O", 0.4825, 0.0893, 0.8576], ["O", 0.3033, 0.9719, 0.8161], ["Al", 0.3756, 0.5163, 0.7814], ["Al", 0.4482, 0.9682, 0.8301], ["O", 0.6584, 0.1939, 0.9078], ["O", 0.0915, 0.5916, 0.8437], ["O", 0.6689, 0.3161, 0.6466], ["Y", 0.8126, 0.2312, 0.7289], ["Y", 0.3381, 0.8371, 0.9308], ["O", 0.325, 0.2307, 0.96], ["O", 0.9824, 0.5315, 0.7888], ["O", 0.0165, 0.9684, 0.9612], ["O", 0.7166, 0.711, 0.9057], ["O", 0.7995, 0.4963, 0.8877], ["Y", 0.6081, 0.9096, 0.6669], ["O", 0.9036, 0.3174, 0.6841], ["O", 0.0106, 0.8074, 0.9058], ["Al", 0.1315, 0.5047, 0.9457], ["Al", 0.4984, 0.0244, 0.7139], ["Al", 0.746, 0.2356, 0.6644], ["O", 0.3679, 0.3563, 0.7093], ["O", 0.509, 0.4915, 0.6485], ["O", 0.3943, 0.3686, 0.7724], ["Y", 0.7091, 0.5338, 0.9289], ["O", 0.1578, 0.3628, 0.9589], ["O", 0.1924, 0.2636, 0.9011], ["Y", 0.6878, 0.2872, 0.867], ["Y", 0.8741, 0.6241, 0.7014], ["Al", 0.0648, 0.4425, 0.6703], ["O", 0.4542, 0.8543, 0.7033], ["O", 0.6581, 0.3573, 0.9605], ["O", 0.1957, 0.4027, 0.8472], ["Y", 0.1427, 0.7544, 0.8088], ["Y", 0.1303, 0.5548, 0.7459], ["Al", 0.5804, 0.7359, 0.8959], ["O", 0.2384, 0.7606, 0.7634], ["O", 0.36, 0.0527, 0.7059], ["O", 0.0262, 0.2803, 0.7315], ["O", 0.8633, 0.6844, 0.9601], ["O", 0.6047, 0.0309, 0.7438], ["O", 0.6841, 0.8021, 0.6421], ["O", 0.4265, 0.5689, 0.8904], ["O", 0.468, 0.9673, 0.6475], ["Y", 0.0207, 0.6207, 0.8872], ["Y", 0.3574, 0.5083, 0.6799], ["O", 0.4928, 0.3626, 0.9066], ["O", 0.8607, 0.1361, 0.9609], ["Y", 0.0116, 0.203, 0.8687], ["O", 0.0483, 0.8373, 0.7787], ["O", 0.4905, 0.5857, 0.811], ["O", 0.1951, 0.453, 0.7799], ["O", 0.1634, 0.8456, 0.6461], ["Y", 0.1667, 0.9954, 0.6759], ["Y", 0.0486, 0.1482, 0.9379], ["O", 0.7741, 0.7021, 0.7327], ["Y", 0.3779, 0.2001, 0.8038], ["Y", 0.6253, 0.8291, 0.7335], ["Y", 0.9736, 0.1338, 0.6847], ["Al", 0.6552, 0.6522, 0.6608], ["O", 0.5403, 0.5443, 0.9599], ["O", 0.512, 0.0143, 0.9581], ["O", 0.3141, 0.0155, 0.9166], ["O", 0.9464, 0.0264, 0.8389], ["O", 0.0988, 0.0723, 0.7141], ["Y", 0.2109, 0.9255, 0.7464], ["Y", 0.3623, 0.4276, 0.9338], ["Y", 0.2603, 0.7644, 0.6737], ["O", 0.0571, 0.8621, 0.8426], ["O", 0.6618, 0.4453, 0.7034], ["O", 0.3961, 0.7881, 0.8309], ["Y", 0.7034, 0.0487, 0.9265], ["O", 0.1566, 0.1114, 0.789], ["O", 0.0369, 0.5497, 0.6483], ["O", 0.6524, 0.8265, 0.8631], ["O", 0.4345, 0.1137, 0.7667], ["O", 0.1358, 0.5276, 0.9081], ["O", 0.1057, 0.7888, 0.7063], ["O", 0.8772, 0.2834, 0.8507], ["O", 0.7584, 0.7013, 0.8247], ["Y", 0.0347, 0.407, 0.8184], ["O", 0.2387, 0.1532, 0.8456], ["O", 0.1601, 0.8171, 0.9599], ["O", 0.4559, 0.622, 0.7506], ["O", 0.577, 0.675, 0.6926], ["O", 0.5428, 0.3774, 0.8344], ["Al", 0.622, 0.5349, 0.815], ["O", 0.8123, 0.6534, 0.6538], ["Y", 0.8366, 0.7644, 0.7776], ["Y", 0.3683, 0.3613, 0.8674], ["Al", 0.8223, 0.4557, 0.7707], ["Y", 0.4862, 0.1932, 0.9349], ["O", 0.1434, 0.3502, 0.654], ["Al", 0.0164, 0.823, 0.9444], ["Y", 0.6138, 0.8278, 0.818], ["O", 0.592, 0.0256, 0.807], ["O", 0.7845, 0.1191, 0.6462], ["O", 0.9866, 0.4926, 0.9611], ["O", 0.3638, 0.6708, 0.6487], ["O", 0.7223, 0.872, 0.7759], ["O", 0.0073, 0.0187, 0.6508], ["Al", 0.0923, 0.0245, 0.8239], ["Y", 0.4956, 0.2745, 0.6797], ["O", 0.1849, 0.5484, 0.6975], ["Y", 0.2911, 0.6266, 0.8652], ["Y", 0.8558, 0.824, 0.8683], ["O", 0.3249, 0.1701, 0.6491], ["O", 0.7402, 0.2732, 0.7727], ["O", 0.2555, 0.788, 0.8848], ["O", 0.5328, 0.8378, 0.9163]]}, "definitions": "The barrier for holes is the channel's valence edge less the insulator's, and that for electrons is the insulator's conduction edge less the channel's. By our own rule, the glass's valence edge passes over one filled level for every 20 anions, which in oxides usually puts it 0.2 to 0.7 eV under the highest, and with nitrogen can put it further. Its conduction edge passes over up to as many empty levels that are spread over fewer than ten atoms.", "run_times": ["r²SCAN and HSE06 on the channel's crystal (4 atoms): 11 s on 16 vCPUs (Intel Xeon).", "melt, quench and vibrations of the glass with PET-MAD, 6 runs (100 atoms): 963 to 3,438 s each on 4 vCPUs (AMD EPYC, Intel Xeon).", "r²SCAN relaxation of the glass in the DFT code, 6 runs (100 atoms): 77 to 180 s each on 16 vCPUs (AMD EPYC, Intel Xeon).", "levels of the glass in the DFT code, once with HSE06 and twice with dielectric-dependent PBE0, 6 runs (100 atoms): 174 to 291 s each on 16 vCPUs (AMD EPYC, Intel Xeon).", "melt and quench of the insulator on the channel with PET-MAD, 10 runs (287 atoms): 664 to 2,624 s each on 16 vCPUs (AMD EPYC, Intel Xeon).", "r²SCAN relaxation of the stack in the DFT code, 10 runs (377 atoms): 373 to 701 s each on 16 vCPUs (AMD EPYC, Intel Xeon)."]}